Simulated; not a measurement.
{"formula": "Ti2Nb4Ge5", "space_group": "Ibam", "property": "optical response and colour of a metal", "method": {"name": "r²SCAN", "program": "dft", "known_error": "In our tests on 21 metals, its reflectance near 633 nm missed the measured one by 4 percentage points in the median, but by 19 to 28 in copper, TiN and AuAl₂, and in an earlier test by 38 in VN."}, "notes": ["The spectrum is that of independent particles, without local fields or spin–orbit coupling. The free electrons' damping isn't calculated, but taken as 0.1 eV. The transitions between bands are smeared by 0.1 eV, and their lifetimes, which would smooth peaks and dips, are left out.", "A reflectance is a flat surface's at normal incidence, and the colour is that of its mirror reflection in daylight. They and ε are means over polarisations. The film is free-standing and has that mean ε, and the sunlight is AM1.5G. The sphere is far smaller than the wavelength, and a value for a range is a mean over photon energy.", "The lowest plasmon is taken as the first energy at which ε₁ rises through zero with an ε₂ under 2, or under 5 if that zero is sharp. The strongest peak of energy loss can lie far higher. Over 8 eV ε₁ often grazes zero, so the plasmon can be many eV wide, and another zero could have counted. Its energy hasn't been tested against measurement."], "values": {"unscreened_plasma_energy_of_free_electrons_eV": 2.57, "least_unscreened_plasma_energy_over_polarisations_eV": 2.02, "polarisation_of_plasmon_and_onset": "along c", "lowest_plasmon_eV": 19.41, "interband_onset_eV": null, "reflectance_percent": {"450 nm": 49, "550 nm": 49, "633 nm": 49, "650 nm": 49}, "permittivity_at_633_nm": {"ε1": 6.9, "ε2": 20}, "interband_ε2": {"0.5 eV": 66, "0.75 eV": 48, "1 eV": 38, "1.25 eV": 27, "1.5 eV": 22, "2 eV": 20, "3 eV": 17, "5 eV": 13}, "colour_CIELAB": {"L*": 76, "a*": 0, "b*": 0, "C*": 0}, "sunlight_absorbed_by_an_opaque_piece_percent": 46, "daylight_through_a_10_nm_film_percent": 23, "width_of_hyperbolic_range_eV": 0.0, "absorption_of_a_small_sphere_in_water_um2_per_um3": {"400 to 700 nm": 12, "700 to 1350 nm": 5.3}, "mean_interband_ε2_from_800_to_2500_nm": 38}, "structure": {"cell": {"a": 8.005, "b": 17.066, "c": 5.208}, "sites": [["Ti", "8g", 0, 0.3089, 0.25], ["Nb", "8j", 0.111, 0.1438, 0], ["Nb", "8j", 0.2451, 0.4343, 0], ["Ge", "4a", 0, 0, 0.25], ["Ge", "8j", 0.0934, 0.5675, 0], ["Ge", "8j", 0.2049, 0.7843, 0]], "relaxed_in": "r²SCAN", "starting_structure": "a guess, made by putting other elements into another crystal's structure, and relaxing or resizing it with learned potentials"}, "ground_state": {"method": "r²SCAN", "program": "dft", "energy_above_hull_meV_per_atom": 13, "magnetic_order": "none"}, "notes_on_the_results": {"notes": ["The free electrons' plasma energy is 2.57 eV (2.5 along a, 2.0 along b and 3.0 along c). The plasmon is given for light polarised along c, where the crystal conducts best. That polarisation's ε₁ first rises through zero at 1.39 eV, but with an ε₂ of 24 that is too damped to count as a plasmon. The lowest zero that is sharp, or has little loss, is the plasmon at 19.41 eV.", "For light polarised along c, the ε₂ of the transitions between bands is already over 1 at 0.3 eV, the lowest energy that is looked at, so no onset is given. A clear window, in which it stays under 1 just above the plasmon, is looked for only where the plasmon lies under 5 eV.", "At 633 nm, depending on the polarisation, it reflects 50% along a, 47% along b and 51% along c, a contrast of 4 points.", "The absorption of a small sphere of it in water has no strong, clear peak between 0.5 and 5 eV, but rises to 37 μm² per μm³ by 5 eV. The sphere's plasmon needs ε₁ near −3.5 and a small ε₂.", "From 3.58 eV to 4.40 eV, ε₁ is negative for one polarisation and positive for another, and that is the widest of several such stretches. But to count as hyperbolic it has to be larger in size than ε₂ in both, and no such range is 0.05 eV wide. Within that stretch it comes nearest at 4.28 eV, where ε is 2.1 + 13i along a, 2.3 + 14i along b and −0.82 + 12i along c."]}, "run_times": {"this_property": ["r²SCAN single point with independent-particle optics (22 atoms, 200 k-points, 100-point k-mesh for the optics, 313 bands, k·p interpolation between the k-points): 2.8 min on 16 vCPUs (Intel Xeon)."]}}